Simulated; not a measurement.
{"formula": "KCeHgCl6", "space_group": "P-31c", "property": "electric field gradients and quadrupole couplings", "method": {"name": "r²SCAN+rVV10", "program": "dft", "known_error": "These runs use the DFT code's usual PAW data, as the ground state did."}, "notes": ["The gradients are for atoms at rest. Vzz is the tensor's principal value of largest size. A coupling is the size of eQVzz/h, for the isotope's tabulated quadrupole moment Q (Stone, IAEA, INDC(NDS)-0833, 2021).", "Spin–orbit coupling is left out, which can move the gradients at and beside Ce and Hg. In our tests it moved some heavy elements' by next to nothing, and Bi's in Bi₂Se₃ by over half.", "We haven't compared a gradient at Hg with measurement, so the known error doesn't cover it.", "The gradients are those of the magnetic state, whose order, uneven filling of the orbitals or slight distortion can give a site a gradient or an asymmetry that the structure's symmetry forbids. Where it makes a site's atoms differ, the largest is given. An NQR line leaves out the hyperfine field of that order, which would split it.", "The remaining notes are on the crystal's structure and ground state.", "r²SCAN leaves the 4f electron of trivalent Ce at the Fermi level, which can make an insulator a metal. A partly filled 4f shell has several states in r²SCAN, and a calculation can end in one that is up to 0.1 eV per atom above the lowest.", "r²SCAN+rVV10 can choose the wrong magnetic order, or give one to a crystal that really has none."], "caution": "The crystal's structure or ground state is in some doubt; see the notes after the results.", "values": {"sites": {"K": {"Vzz_1e21_V_per_m2": 0.093, "asymmetry": 0.0, "isotope": "39K", "quadrupole_coupling_size_MHz": 0.136, "highest_NQR_line_MHz": 0.068}, "Ce": {"Vzz_1e21_V_per_m2": null}, "Hg": {"Vzz_1e21_V_per_m2": -1.03, "asymmetry": 0.0, "Vzz_axis": "along c", "isotope": "201Hg", "quadrupole_coupling_size_MHz": 9.66, "highest_NQR_line_MHz": 4.83}, "Cl": {"Vzz_1e21_V_per_m2": 7.01, "asymmetry": 0.67, "isotope": "35Cl", "quadrupole_coupling_size_MHz": 13.8, "highest_NQR_line_MHz": 7.42}}}, "structure": {"cell": {"a": 7.01, "c": 13.153}, "sites": [["K", "2b", 0, 0, 0], ["Ce", "2c", "1/3", "2/3", 0.25], ["Hg", "2d", "2/3", "1/3", 0.25], ["Cl", "12i", 0.009, 0.3716, 0.6307]], "relaxed_in": "r²SCAN+rVV10", "starting_structure": "a calculated one from the Alexandria database"}, "ground_state": {"method": "r²SCAN+rVV10", "program": "dft", "energy_above_hull_meV_per_atom": 78, "magnetic_order": "antiferromagnetic", "kind_of_order_is_decided_in_this_method": false}, "notes_on_the_results": {"notes": ["In 10²¹ V/m², Vzz comes out as +1.01 (asymmetry 0.00) at Ce. That isn't given as a value, since the f shell may be partly filled, and this calculation can't be relied on for which of its orbitals are filled.", "The remaining notes are on the crystal's structure and ground state.", "The magnetic order is undecided, since the states that were compared may fill their orbitals differently.", "Beside the open 4f shell of trivalent Ce, the gap in r²SCAN+rVV10 usually opens at the 4f levels, and one of this size was typically a third of HSE06's in our tests."]}, "run_times": {"this_property": ["r²SCAN+rVV10 single point with electric field gradients (36 atoms, 40 k-points, spin-polarised): 3.0 min on 16 vCPUs (Intel Xeon)."]}}